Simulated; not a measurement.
{"material": "P4/mbm Ta₃B₂(100) on P6₃/mmc Ti₂AlC(0001)", "family": "joints between two conductors", "design": {"substrate": "Ti2AlC", "film": "Ta3B2", "fit": 1}, "method": "One abrupt interface between two stoichiometric slabs in vacuum, at 0 K, with the film strained to the substrate. Indices are on the axes of each space group's standard setting. Each crystal was relaxed beforehand in r²SCAN+rVV10 in VASP. The learned potential PET-MAD ranked its faces and endings, and with D3 chose the arrangement, and but for magnetic metals and some other magnets set the film's thinning and inner displacements and each slab's far face, which DFT holds as they are. r²SCAN+rVV10 in our DFT code (PAW, 480 eV, dipole correction) relaxed up to 6 Å on each side of the interface, and the same atoms of each slab alone, for up to three pairs of endings. The values are those of the pair with the highest work of separation less the cost of its two cuts, which is the potential's less what the bare slabs gain in DFT.", "check_against_measurements": {"summary": "The works were compared with published values for 30 pairs. The 6 pairs of solid elements, whose values rest on estimated surface energies, were 0.27 J/m² off (root mean square), but the 24 of a metal on a carbide, nitride or boride, mostly measured as liquid drops and then raised by 28% (the median by which the solid metals' calculated surface energies exceed their liquids' measured surface tensions), were 1.3 J/m² too high on average, and their differences hardly beat predicting none (1.15 against 1.26 J/m²). The work functions of 41 faces, nearly all of elements, were 0.31 eV off, and 0.11 eV too low on average. Works between other compounds, and the distance, are unchecked. About a fifth of the library was added after this comparison: most of its magnets, ordered alloys and semimetals, every crystal of over 24 atoms, and those with Pr, Nd or a noble gas.", "properties": {"work of separation": {"bar": "missed, with an error in a change of 1.18 J/m², against a bar of 0.45 and 1.44 for predicting no change", "least_change_taken_as_resolved": "1.45 J/m²"}, "contact potential": {"bar": "missed, with an error in a change of 0.41 eV, against a bar of 0.30 and 0.82 for predicting no change", "least_change_taken_as_resolved": "0.45 eV"}}}, "warnings": ["Nothing tests how far the two crystals would react in time, or whether this interface could be grown. Other faces, endings or oxygen contents can give very different values."], "substrate": {"formula": "Ti2AlC", "space_group": "P6_3/mmc", "lattice_lengths_A": [3.052, 3.052, 13.682], "face": "(0001)", "cells_in_the_ending": 1, "outer_planes_before_relaxing": "Ti, C at 1.1 Å, Ti at 2.3 Å", "on_the_relaxed_bare_face": "each element's outermost atom lies at a depth of 0.0 Å for Ti, 1.1 Å for C and 4.6 Å for Al", "bare_work_function_eV": 4.82}, "film": {"formula": "Ta3B2", "space_group": "P4/mbm", "lattice_lengths_A": [6.169, 6.169, 3.28], "face": "(100)", "cells_in_the_ending": 1, "outer_planes_before_relaxing": "B, Ta at 0.4 Å, Ta at 1.3 Å, B at 1.7 Å", "on_the_relaxed_bare_face": "each element's outermost atom lies at a depth of 0.0 Å for B and 0.2 Å for Ta", "note": "The lattice lengths are the unstrained crystal's, and the bare levels the strained film's.", "bare_work_function_eV": 4.64}, "fit": "5 cells of Ta₃B₂(100) on 12 of Ti₂AlC(0001), with [010] along [11-20], in 96.8 Å² and 196 atoms; the film is strained by −1.1% and −3.3% in the plane and +1.1% along its normal", "values": {"work_of_separation_J_per_m2": 4.43, "shortest_distance_across_A": 2.16, "contact_potential_eV": -0.17}, "standard_errors": {}, "definitions": {"work_of_separation_J_per_m2": "The energy to part the interface into two relaxed slabs, with the film still strained.", "shortest_distance_across_A": "The shortest distance between an atom of the substrate and one of the film.", "contact_potential_eV": "The film's work function less the substrate's, on the bare faces that join."}, "search": ["the learned potential PET-MAD, with D3's dispersion, relaxed 48 placings of 6 pairs of endings, and has a work of separation of 5.05 J/m² for this one", "Ti₂AlC ends, before relaxing and in one cell of its face, in Ti, C at 1.1 Å, Ti at 2.3 Å", "Ta₃B₂ ends, before relaxing and in one cell of its face, in B, Ta at 0.4 Å, Ta at 1.3 Å, B at 1.7 Å"], "other_endings": ["in the same DFT with Ta₃B₂ ending in Ta, B at 0.4 Å, Ta at 1.1 Å, B at 1.8 Å, which ranks 0.33 J/m² behind: contact potential −0.57 eV and work of separation 3.89 J/m², with a bare work function of 4.24 eV for Ta₃B₂ and Ta–Ti nearest across (its joined cell's furthest atom, of Ta, moved 0.27 Å)", "in the same DFT with Ti₂AlC ending in Al, Ti at 2.3 Å and Ta₃B₂ ending in Ta, B at 0.7 Å, Ta at 1.1 Å, Ta at 2.0 Å, which ranks 0.71 J/m² behind: contact potential −0.65 eV and work of separation 3.76 J/m², with a bare work function of 4.27 eV for Ti₂AlC, a bare work function of 3.62 eV for Ta₃B₂ and B–Al nearest across (its joined cell's furthest atom, of Al, moved 1.99 Å; less sure, for a rearranged joined cell)"], "bonding": "shortest distance across 2.16 Å (B–Ti, the film's atom first); contacts within 1.17 times their covalent radii and 0.7 Å of both atoms' shortest: B–Ti 11.4 per nm² at 2.16–2.75 Å, Ta–Ti 11.4 per nm² at 2.61–3.29 Å", "structure": {"cell_A": [[-6.104, 0.0, 0.0], [0.0, -15.859, 0.0], [0.0, 0.0, 38.4]], "symbols": "Al Ti C Ti Al Ti C Ti Al Ti C Ti Al Ti C Ti Al Ti C Ti Al Ti C Ti Al Ti C Ti Al Ti C Ti Al Ti C Ti Al Ti C Ti Al Ti C Ti Al Ti C Ti Al Ti C Ti Al Ti C Ti Al Ti C Ti Al Ti C Ti Al Ti C Ti Al Ti C Ti Al Ti C Ti Al Ti C Ti Al Ti C Ti Al Ti C Ti Al Ti C Ti Al Ti C Ti Ta B Ta Ta B Ta B Ta Ta B Ta B Ta Ta B Ta B Ta Ta B Ta B Ta Ta B Ta B Ta Ta B Ta B Ta Ta B Ta B Ta Ta B Ta B Ta Ta B Ta B Ta Ta B Ta B Ta Ta B Ta B Ta Ta B Ta B Ta Ta B Ta B Ta Ta B Ta B Ta Ta B Ta B Ta Ta B Ta B Ta Ta B Ta B Ta Ta B Ta B Ta Ta B Ta B Ta Ta B", "substrate_atoms": 96, "positions_from_the_learned_potential_A": [[-4.57, -11.46, 6.74], [-3.05, -12.33, 8.98], [-4.58, -13.22, 10.14], [-4.58, -11.45, 11.29], [-3.05, -12.33, 13.54], [-4.56, -11.47, 15.78], [-4.56, -13.21, 16.95], [-3.06, -12.28, 18.2], [-1.52, -11.46, 6.74], [-6.1, -12.33, 8.98], [-1.52, -13.22, 10.14], [-1.52, -11.45, 11.29], [-0.0, -12.33, 13.54], [-1.54, -11.46, 15.79], [-1.54, -13.21, 16.96], [-0.01, -12.26, 18.01], [-3.05, -8.81, 6.74], [-1.52, -9.69, 8.98], [-3.05, -10.57, 10.14], [-3.05, -8.81, 11.29], [-1.53, -9.69, 13.54], [-3.06, -8.81, 15.79], [-3.06, -10.58, 16.94], [-1.51, -9.74, 18.11], [-4.57, -6.17, 6.74], [-3.05, -7.05, 8.98], [-4.58, -7.93, 10.14], [-4.58, -6.17, 11.29], [-3.05, -7.05, 13.54], [-4.57, -6.18, 15.77], [-4.59, -7.9, 16.92], [-3.03, -7.04, 18.15], [-6.1, -8.81, 6.74], [-4.58, -9.69, 8.98], [-6.1, -10.57, 10.14], [-6.1, -8.81, 11.29], [-4.58, -9.69, 13.54], [-0.01, -8.8, 15.77], [-6.09, -10.54, 16.87], [-4.57, -9.64, 18.02], [-1.52, -6.17, 6.74], [-6.1, -7.05, 8.98], [-1.52, -7.93, 10.14], [-1.52, -6.17, 11.29], [-6.1, -7.05, 13.54], [-1.54, -6.17, 15.77], [-1.56, -7.95, 16.91], [-0.09, -7.02, 17.99], [-3.05, -3.53, 6.74], [-1.52, -4.41, 8.98], [-3.05, -5.29, 10.14], [-3.05, -3.52, 11.29], [-1.53, -4.41, 13.54], [-3.05, -3.54, 15.78], [-3.03, -5.31, 16.94], [-1.51, -4.37, 18.11], [-4.57, -0.88, 6.74], [-3.05, -1.76, 8.98], [-4.58, -2.64, 10.14], [-4.58, -0.88, 11.29], [-3.05, -1.76, 13.54], [-4.56, -0.88, 15.83], [-4.56, -2.67, 16.9], [-3.07, -1.84, 18.19], [-6.1, -3.53, 6.74], [-4.58, -4.41, 8.98], [-6.1, -5.29, 10.14], [-6.1, -3.52, 11.29], [-4.58, -4.41, 13.54], [-6.1, -3.53, 15.75], [-0.01, -5.28, 16.88], [-4.56, -4.44, 18.01], [-1.52, -0.88, 6.74], [-6.1, -1.76, 8.98], [-1.52, -2.64, 10.14], [-1.52, -0.88, 11.29], [-0.0, -1.76, 13.54], [-1.53, -0.87, 15.82], [-1.55, -2.66, 16.88], [-0.01, -1.86, 18.0], [-3.05, -14.1, 6.74], [-1.52, -14.98, 8.98], [-3.05, -0.0, 10.14], [-3.05, -14.1, 11.29], [-1.53, -14.98, 13.54], [-3.05, -14.11, 15.85], [-3.03, -0.03, 17.03], [-1.48, -14.98, 18.13], [-6.1, -14.1, 6.74], [-4.58, -14.98, 8.98], [-6.1, -0.0, 10.14], [-6.1, -14.1, 11.29], [-4.58, -14.98, 13.54], [-6.09, -14.1, 15.82], [-6.08, -0.01, 16.96], [-4.54, -14.98, 18.18], [-3.92, -11.85, 31.66], [-6.07, -11.84, 30.78], [-1.75, -13.43, 30.58], [-4.78, -13.43, 29.63], [-3.04, -11.84, 29.28], [-0.71, -11.84, 28.55], [-4.41, -11.84, 27.86], [-2.66, -13.43, 27.44], [-5.72, -13.43, 26.54], [-1.37, -11.84, 26.12], [-3.75, -11.84, 25.44], [-0.04, -11.84, 24.77], [-1.8, -13.42, 24.32], [-4.83, -13.42, 23.45], [-3.08, -11.83, 22.93], [-0.73, -11.83, 22.3], [-4.45, -11.84, 21.74], [-2.74, -13.44, 21.09], [-5.69, -13.44, 20.42], [-1.36, -11.79, 19.92], [-3.92, -15.02, 31.66], [-6.07, -15.01, 30.78], [-1.75, -0.74, 30.58], [-4.78, -0.74, 29.63], [-3.04, -15.02, 29.28], [-0.71, -15.01, 28.55], [-4.41, -15.01, 27.86], [-2.66, -0.74, 27.44], [-5.72, -0.74, 26.54], [-1.37, -15.01, 26.12], [-3.75, -15.01, 25.44], [-0.03, -15.01, 24.79], [-1.8, -0.75, 24.32], [-4.83, -0.75, 23.45], [-3.09, -15.01, 22.97], [-0.7, -15.01, 22.4], [-4.44, -15.01, 21.75], [-2.73, -0.73, 21.1], [-5.69, -0.72, 20.42], [-1.27, -15.01, 20.28], [-3.92, -2.33, 31.66], [-6.07, -2.33, 30.78], [-1.75, -3.91, 30.58], [-4.78, -3.91, 29.63], [-3.04, -2.33, 29.28], [-0.71, -2.33, 28.55], [-4.41, -2.33, 27.86], [-2.66, -3.91, 27.44], [-5.72, -3.91, 26.54], [-1.37, -2.33, 26.12], [-3.75, -2.33, 25.44], [-0.04, -2.33, 24.76], [-1.79, -3.91, 24.32], [-4.83, -3.91, 23.44], [-3.08, -2.34, 22.93], [-0.73, -2.34, 22.3], [-4.46, -2.33, 21.73], [-2.75, -3.95, 20.99], [-5.71, -3.89, 20.37], [-1.35, -2.35, 19.94], [-3.92, -5.51, 31.66], [-6.07, -5.5, 30.78], [-1.75, -7.09, 30.58], [-4.78, -7.09, 29.63], [-3.04, -5.5, 29.28], [-0.71, -5.5, 28.55], [-4.41, -5.5, 27.86], [-2.66, -7.08, 27.44], [-5.72, -7.08, 26.54], [-1.37, -5.5, 26.12], [-3.75, -5.5, 25.44], [-0.03, -5.49, 24.77], [-1.79, -7.08, 24.33], [-4.82, -7.08, 23.47], [-3.07, -5.49, 22.98], [-0.7, -5.5, 22.32], [-4.42, -5.49, 21.77], [-2.67, -7.09, 21.24], [-5.47, -7.09, 20.48], [-1.24, -5.62, 20.01], [-3.92, -8.68, 31.66], [-6.07, -8.67, 30.78], [-1.75, -10.26, 30.58], [-4.78, -10.26, 29.63], [-3.04, -8.67, 29.28], [-0.71, -8.67, 28.55], [-4.41, -8.67, 27.86], [-2.66, -10.26, 27.44], [-5.72, -10.26, 26.54], [-1.37, -8.67, 26.12], [-3.75, -8.67, 25.44], [-0.03, -8.67, 24.78], [-1.79, -10.26, 24.32], [-4.83, -10.26, 23.45], [-3.07, -8.69, 22.99], [-0.69, -8.68, 22.34], [-4.42, -8.69, 21.78], [-2.75, -10.22, 21.03], [-5.68, -10.3, 20.39], [-1.21, -8.58, 20.05]], "relaxed_positions_A": [[-4.57, -11.46, 6.74], [-3.05, -12.33, 8.98], [-4.58, -13.22, 10.14], [-4.58, -11.45, 11.29], [-3.05, -12.33, 13.54], [-4.57, -11.46, 15.8], [-4.58, -13.21, 16.97], [-3.09, -12.27, 18.23], [-1.52, -11.46, 6.74], [-6.1, -12.33, 8.98], [-1.52, -13.22, 10.14], [-1.52, -11.45, 11.29], [0.0, -12.33, 13.54], [-1.56, -11.45, 15.8], [-1.56, -13.2, 16.97], [-0.04, -12.27, 18.03], [-3.05, -8.81, 6.74], [-1.52, -9.69, 8.98], [-3.05, -10.57, 10.14], [-3.05, -8.81, 11.29], [-1.53, -9.69, 13.54], [-3.06, -8.81, 15.82], [-3.07, -10.58, 16.95], [-1.53, -9.75, 18.14], [-4.57, -6.17, 6.74], [-3.05, -7.05, 8.98], [-4.58, -7.93, 10.14], [-4.58, -6.17, 11.29], [-3.05, -7.05, 13.54], [-4.58, -6.18, 15.79], [-4.6, -7.9, 16.95], [-3.04, -7.01, 18.17], [-6.1, -8.81, 6.74], [-4.58, -9.69, 8.98], [-6.1, -10.57, 10.14], [-6.1, -8.81, 11.29], [-4.58, -9.69, 13.54], [-0.02, -8.8, 15.79], [-6.11, -10.54, 16.89], [-4.58, -9.66, 18.04], [-1.52, -6.17, 6.74], [-6.1, -7.05, 8.98], [-1.52, -7.93, 10.14], [-1.52, -6.17, 11.29], [-6.1, -7.05, 13.54], [-1.55, -6.16, 15.79], [-1.56, -7.94, 16.95], [-0.09, -7.01, 18.03], [-3.05, -3.53, 6.74], [-1.52, -4.41, 8.98], [-3.05, -5.29, 10.14], [-3.05, -3.52, 11.29], [-1.53, -4.41, 13.54], [-3.06, -3.53, 15.79], [-3.05, -5.3, 16.96], [-1.52, -4.36, 18.13], [-4.57, -0.88, 6.74], [-3.05, -1.76, 8.98], [-4.58, -2.64, 10.14], [-4.58, -0.88, 11.29], [-3.05, -1.76, 13.54], [-4.57, -0.87, 15.84], [-4.57, -2.67, 16.91], [-3.09, -1.85, 18.22], [-6.1, -3.53, 6.74], [-4.58, -4.41, 8.98], [-6.1, -5.29, 10.14], [-6.1, -3.52, 11.29], [-4.58, -4.41, 13.54], [-6.12, -3.52, 15.76], [-0.02, -5.27, 16.88], [-4.58, -4.42, 18.02], [-1.52, -0.88, 6.74], [-6.1, -1.76, 8.98], [-1.52, -2.64, 10.14], [-1.52, -0.88, 11.29], [0.0, -1.76, 13.54], [-1.55, -0.86, 15.83], [-1.56, -2.64, 16.9], [-0.02, -1.86, 18.02], [-3.05, -14.1, 6.74], [-1.52, -14.98, 8.98], [-3.05, -0.0, 10.14], [-3.05, -14.1, 11.29], [-1.53, -14.98, 13.54], [-3.07, -14.1, 15.87], [-3.06, -0.02, 17.05], [-1.51, -14.95, 18.17], [-6.1, -14.1, 6.74], [-4.58, -14.98, 8.98], [-6.1, -0.0, 10.14], [-6.1, -14.1, 11.29], [-4.58, -14.98, 13.54], [-6.11, -14.1, 15.84], [-6.11, -0.0, 16.98], [-4.58, -14.98, 18.2], [-3.86, -11.86, 31.71], [-6.01, -11.85, 30.84], [-1.69, -13.44, 30.64], [-4.73, -13.44, 29.69], [-2.98, -11.85, 29.33], [-0.65, -11.85, 28.61], [-4.35, -11.85, 27.92], [-2.61, -13.44, 27.5], [-5.66, -13.44, 26.6], [-1.31, -11.85, 26.18], [-3.69, -11.85, 25.5], [0.02, -11.85, 24.82], [-1.74, -13.42, 24.36], [-4.77, -13.42, 23.51], [-3.03, -11.84, 22.96], [-0.66, -11.84, 22.33], [-4.38, -11.85, 21.77], [-2.68, -13.45, 21.14], [-5.6, -13.45, 20.46], [-1.33, -11.78, 19.92], [-3.86, -15.03, 31.71], [-6.01, -15.02, 30.84], [-1.69, -0.75, 30.64], [-4.73, -0.75, 29.69], [-2.98, -15.02, 29.33], [-0.65, -15.02, 28.61], [-4.35, -15.02, 27.92], [-2.61, -0.75, 27.5], [-5.66, -0.75, 26.6], [-1.31, -15.02, 26.18], [-3.69, -15.02, 25.5], [0.02, -15.02, 24.84], [-1.75, -0.76, 24.36], [-4.77, -0.76, 23.51], [-3.04, -15.02, 23.02], [-0.63, -15.02, 22.45], [-4.37, -15.02, 21.8], [-2.68, -0.74, 21.16], [-5.59, -0.73, 20.46], [-1.19, -15.02, 20.3], [-3.86, -2.34, 31.71], [-6.01, -2.34, 30.84], [-1.69, -3.92, 30.64], [-4.73, -3.92, 29.69], [-2.98, -2.34, 29.33], [-0.65, -2.34, 28.61], [-4.35, -2.34, 27.92], [-2.61, -3.92, 27.5], [-5.66, -3.92, 26.6], [-1.31, -2.33, 26.18], [-3.69, -2.34, 25.5], [0.02, -2.34, 24.82], [-1.74, -3.92, 24.35], [-4.77, -3.92, 23.5], [-3.04, -2.35, 22.96], [-0.66, -2.35, 22.33], [-4.39, -2.34, 21.76], [-2.73, -3.96, 21.04], [-5.65, -3.91, 20.4], [-1.32, -2.37, 19.94], [-3.86, -5.51, 31.71], [-6.01, -5.51, 30.84], [-1.69, -7.09, 30.64], [-4.73, -7.09, 29.69], [-2.98, -5.51, 29.33], [-0.65, -5.51, 28.61], [-4.35, -5.51, 27.92], [-2.61, -7.09, 27.5], [-5.66, -7.09, 26.6], [-1.31, -5.5, 26.18], [-3.69, -5.51, 25.5], [0.02, -5.5, 24.82], [-1.74, -7.09, 24.37], [-4.76, -7.09, 23.53], [-3.02, -5.49, 23.02], [-0.64, -5.51, 22.36], [-4.37, -5.49, 21.82], [-2.64, -7.09, 21.28], [-5.36, -7.1, 20.51], [-1.19, -5.64, 20.0], [-3.86, -8.69, 31.71], [-6.01, -8.68, 30.84], [-1.69, -10.26, 30.64], [-4.73, -10.27, 29.69], [-2.98, -8.68, 29.33], [-0.65, -8.68, 28.61], [-4.35, -8.68, 27.92], [-2.61, -10.26, 27.5], [-5.66, -10.26, 26.6], [-1.31, -8.68, 26.18], [-3.69, -8.68, 25.5], [0.02, -8.68, 24.83], [-1.74, -10.27, 24.36], [-4.77, -10.27, 23.51], [-3.02, -8.69, 23.03], [-0.64, -8.67, 22.37], [-4.37, -8.7, 21.83], [-2.72, -10.22, 21.06], [-5.62, -10.3, 20.42], [-1.13, -8.57, 20.05]], "largest_force_eV_per_A": 0.063}, "run_times": ["structure search with the learned potential PET-MAD and D3 (196 atoms): 494 s on 16 vCPUs (AMD EPYC).", "r²SCAN+rVV10 relaxation of a slab in our DFT code, 8 runs (96 to 196 atoms): 74 to 746 s each on 16 vCPUs (AMD EPYC, Intel Xeon).", "r²SCAN+rVV10 single point of a slab in our DFT code, 8 runs (96 to 196 atoms): 52 to 426 s each on 16 vCPUs (AMD EPYC, Intel Xeon)."]}